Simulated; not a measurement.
{"formula": "C7H4ClFO", "space_group": "P2_1/c", "property": "orbital make-up of the electronic states", "method": {"name": "r²SCAN+rVV10, with Löwdin's projections of the states", "program": "our DFT code", "known_error": "In our tests on 61 crystals, our DFT code and VASP agreed within 0.05 eV on a centre and 1 point on a share nine times in ten, but another choice of orbitals often changes a share by 10 to 60% of itself, and typically moves a centre by 0.1 eV, or by 0.3 for an early metal's d and 0.7 for a metal's p."}, "notes": ["Our DFT code projects the states on free atoms' orbitals, made orthogonal by Löwdin's method, and our own script averages over energy, so counts and shares are approximate.", "A shell's centre is the mean energy of the middle 80% of its filled states, over all its element's atoms, and its marks are the means around their 10% and 90% points. Its count includes its share of the bonds, so a formally empty shell has one too.", "What a shell has below the lowest energy that is counted, as in the 2s bands of N, O and F, is left out, so its count can be short.", "Energies are from the valence-band top, and states are counted down to −12 eV. A shell may have gaps between its marks, so its centre is a mean and needn't be a level. Weight in a distant band can pull a mark far out, and the centre too.", "The shares of the highest filled and the lowest empty state are means over any states that are degenerate with them. Those within 0.3 eV can differ, since a flatter band nearby can outweigh that state.", "The rest of the states lies in shells that aren't named, such as most elements' outer s, or in no orbital, as between the atoms.", "The remaining notes are on the crystal's structure and ground state.", "In a crystal of molecules, the gap in r²SCAN+rVV10 was typically 35 to 45% narrower than by G₀W₀ in our tests."], "structure": {"cell": {"a": 9.507, "b": 9.037, "c": 7.337, "beta": 95.43}, "sites": [["C", "4e", 0.0839, 0.2359, 0.3754], ["C", "4e", 0.1426, 0.1277, 0.9227], ["C", "4e", 0.1614, 0.1105, 0.4268], ["C", "4e", 0.275, 0.1193, 0.023], ["C", "4e", 0.2926, 0.1142, 0.5265], ["C", "4e", 0.3426, 0.5202, 0.5815], ["C", "4e", 0.349, 0.249, 0.0759], ["H", "4e", 0.0186, 0.7262, 0.2014], ["H", "4e", 0.0856, 0.0278, 0.8818], ["H", "4e", 0.3485, 0.0126, 0.5641], ["H", "4e", 0.4507, 0.2419, 0.1551], ["O", "4e", 0.4435, 0.5356, 0.6895], ["Cl", "4e", 0.2626, 0.6844, 0.4742], ["F", "4e", 0.107, 0.5222, 0.8746]], "relaxed_in": "r²SCAN+rVV10", "starting_structure": "a measured one from the Crystallography Open Database"}, "values": {"filled_shells": {"C 2p": {"electrons_per_atom": 2.7, "centre_eV": -4.52, "lower_mark_eV": -9.3, "upper_mark_eV": -0.5}, "H 1s": {"electrons_per_atom": 0.7, "centre_eV": -5.36, "lower_mark_eV": -9.4, "upper_mark_eV": -2.6}, "O 2p": {"electrons_per_atom": 4.5, "centre_eV": -3.63, "lower_mark_eV": -6.7, "upper_mark_eV": -0.8}, "Cl 3p": {"electrons_per_atom": 5.1, "centre_eV": -2.19, "lower_mark_eV": -6.1, "upper_mark_eV": -1.0}, "F 2p": {"electrons_per_atom": 5.3, "centre_eV": -5.55, "lower_mark_eV": -8.8, "upper_mark_eV": -2.8}}, "shares_within_0.3_eV_of_the_valence_band_top_percent": {"C 2p": 81, "F 2p": 8, "O 2p": 7, "Cl 3p": 4, "the rest": 1}, "shares_within_0.3_eV_of_the_conduction_band_bottom_percent": {"C 2p": 72, "O 2p": 18, "Cl 3p": 4, "F 2p": 2, "the rest": 3}, "shares_of_the_highest_filled_state_percent": {"C 2p": 82, "F 2p": 8, "O 2p": 8, "Cl 3p": 1, "the rest": 1}, "shares_of_the_lowest_empty_state_percent": {"C 2p": 73, "O 2p": 17, "F 2p": 3, "Cl 3p": 3, "the rest": 3}}, "ground_state": {"method": "r²SCAN+rVV10", "program": "our DFT code", "energy_above_hull_meV_per_atom": 266, "magnetic_order": "none"}, "notes_on_the_results": {"notes": ["The remaining notes are on the crystal's structure and ground state.", "Its volume ends 5% smaller than in the measured structure from which it began. The calculation leaves out thermal and zero-point expansion."]}, "run_times": {"this_property": ["Our DFT code, r²SCAN+rVV10 single point with density of states (56 atoms, 36 k-points, 288-point k-mesh for the density of states): 1.7 min on 16 vCPUs (Intel Xeon)."]}}